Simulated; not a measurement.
{"material": "amorphous SiO₂/largely crystalline HfO₂ with an oxide layer of 50% Sm and 50% Ti", "family": "dipole layers between amorphous silica and largely crystalline hafnia", "design": {"dopant": "Ti", "codopant": "Sm", "share": 50}, "added_cations_1e14_per_cm2": {"Sm": 3.63, "Ti": 3.63}, "method": "Learned potentials made this structure. NEP89 quenched the two films, and PET-MAD relaxed them, and then, with every mass set to 25 u, melted the middle of the stack at 5000 K, held it at 3200 K for 4.5 ps, cooled it to 1400 K in 9 ps and then to 100 K, and relaxed it. r²SCAN in our DFT code at 500 eV (PAW, Γ point, dipole correction) then relaxed it for up to 12 steps, towards 0.12 eV/Å. Atoms tagged 0 stayed where the potentials put them, and those tagged 2 moved as one body. The undoped stacks' and crystalline oxides' values were calculated beforehand in our DFT code, with the same PAW files. A threshold shift is the vacuum step of a blank, which is the same stack with a layer of HfO₂, less this stack's. The learned potential is poor for open 4f shells, so it melted Y in place of Sm, and only the DFT relaxation tells the two apart. There Sm is trivalent, with its 4f electrons held in the core, so their levels are left out of the gap.", "check_against_measurements": "This method missed its check: for six elements, differences between mean shifts were 0.32 V off, where 0.25 was allowed and predicting no change gives 0.44. That supports a large change's direction, and not its size. The other quantities are unchecked. No measured shift was compared for Sm. Measured with Ti alone, in other stacks: about +0.25 V for 1 nm of its oxide (Maeng et al., Applied Physics Letters 96, 082905, 2010).", "limits": "There is no silicon channel, gate metal or fixed charge, and the layer was put at the interface by hand. The potentials have no explicit long-range electrostatics. PET-MAD's energies favour large dipoles more than r²SCAN's do, so it probably exaggerates differences between layers. The slab's free faces can set its gap. The melt's height is fixed by an assumed volume for each oxide, which the added thickness mostly repeats.", "note": "This is one small glass. Its step scatters from glass to glass by 0.6 to 1.2 V, depending on the layer, so only the mean of many is a prediction. A state's shares are as our DFT code divides it among the atoms, and another division would give other shares.", "caution": "Some of these results are doubtful; see the notes after them.", "zero_of_the_shifts": "The blank only adds HfO₂ to HfO₂, which should shift nothing, yet its vacuum step lies 0.26 ± 0.05 V from that of the stack with no layer, for an unknown cause. So the zero of these shifts is unsure by about that much, and those from the blank were mostly more negative than the measured ones. This layer's mean shift is negative from the blank and positive from the stack with no layer, so the calculation doesn't show which way it moves a threshold.", "threshold_shift_of_all_cells_V": {"mean": -0.202, "standard_error": 0.065, "cells": 126, "mean_from_the_stack_with_no_layer": 0.062}, "r2SCAN": {"vacuum_step_hafnia_less_silica_eV": -0.782, "slab_gap_eV": 3.777, "highest_filled_state_shares": {"O": 0.95, "Si": 0.0, "Hf": 0.05, "Ti": 0.0, "Sm": 0.0}, "lowest_empty_state_shares": {"O": 0.22, "Si": 0.01, "Hf": 0.03, "Ti": 0.73, "Sm": 0.02}, "threshold_shift_V": -0.84, "largest_force_left_eV_per_angstrom": 0.077, "dopants": {"Sm": {"effective_coordination_number": 6.43, "oxygen_bond_angstrom": 2.392, "share_of_its_oxygens_on_Si": 0.47, "share_of_its_oxygens_on_Hf": 0.37}, "Ti": {"effective_coordination_number": 4.06, "oxygen_bond_angstrom": 1.845, "share_of_its_oxygens_on_Si": 0.33, "share_of_its_oxygens_on_Hf": 0.44}}, "Si_O_Si_bridges": 42, "oxygens_on_one_Si": 12, "O_O_bonds": 0}, "structure_from_the_learned_potentials": {"cell_angstrom": [10.5, 10.5, 29.0], "elements": "O Si O Si O O O Si Si Si Si O O O O O O O Si O O O O O O O O Si Si O O O Si Si Si Si O O O O O Si O Si Si O O Si O O O Si Si Si O O Si O O O O O O O O O O Si Si O O Si O O O O Hf O Hf O Hf O O O O O O O Hf O O O O Hf O Hf Hf Hf Hf Hf O O O O O O O O Hf Hf O O O O O O O O Hf Hf O O Hf O Hf O O Hf O Hf O Hf O O Hf O Hf O Hf Hf O Hf O O Ti O O O Sm O Ti O Ti O O Ti O O Sm Sm O Sm O O O O", "tags": "1110001101110111100011001101110100101100111100011110000000010000010000011221121111111212211212212211222212111121112221121222222221121121221211221111111111111111111111", "positions_angstrom": [[8.931, 3.669, 11.644], [4.638, 5.398, 12.586], [6.223, 2.898, 9.562], [8.991, 2.382, 6.421], [5.299, 9.043, 7.32], [9.316, 6.219, 5.335], [3.108, 5.195, 12.185], [8.733, 2.054, 11.734], [4.609, 7.704, 7.903], [1.842, 4.47, 11.532], [5.866, 4.392, 10.104], [9.73, 6.446, 15.348], [9.418, 9.768, 7.682], [3.768, 6.503, 16.198], [7.015, 5.438, 9.746], [4.905, 6.918, 12.057], [4.46, 5.023, 9.575], [3.86, 3.095, 8.208], [1.38, 1.75, 6.78], [6.755, 5.609, 5.327], [4.722, 9.411, 11.656], [4.654, 7.78, 9.509], [10.026, 8.776, 5.334], [5.055, 3.831, 6.068], [7.982, 6.133, 19.941], [8.238, 1.464, 10.292], [8.08, 2.36, 7.774], [4.189, 8.005, 11.042], [9.485, 5.194, 11.486], [0.476, 8.917, 12.293], [10.437, 7.407, 7.532], [2.224, 0.687, 13.22], [5.292, 5.45, 6.001], [2.692, 6.386, 6.352], [2.628, 0.835, 9.51], [8.342, 5.941, 8.96], [2.54, 7.891, 10.992], [9.572, 5.501, 9.876], [0.071, 2.704, 6.693], [8.96, 0.892, 5.716], [2.014, 4.321, 9.905], [2.889, 1.942, 12.378], [0.545, 5.325, 11.92], [1.216, 8.809, 10.816], [9.948, 10.167, 6.184], [8.339, 5.241, 7.52], [8.464, 3.611, 5.502], [7.28, 1.744, 9.038], [4.147, 2.424, 13.2], [1.677, 10.232, 10.225], [5.684, 4.38, 11.756], [4.161, 2.634, 6.686], [5.199, 0.071, 7.835], [8.218, 5.172, 5.901], [0.951, 0.298, 6.181], [2.693, 2.35, 6.014], [10.4, 7.28, 5.902], [2.547, 5.174, 7.445], [3.906, 0.121, 8.813], [10.472, 8.394, 9.879], [8.208, 7.57, 8.801], [5.4, 6.366, 7.368], [3.919, 6.022, 5.317], [6.625, 0.3, 8.542], [1.715, 1.569, 8.343], [3.191, 1.68, 10.773], [4.995, 1.237, 6.709], [9.597, 8.398, 8.532], [3.162, 4.442, 8.772], [3.12, 7.67, 7.246], [1.366, 6.71, 5.5], [9.555, 7.51, 16.609], [7.274, 9.04, 13.554], [1.807, 9.739, 23.678], [1.808, 6.241, 23.683], [0.023, 6.241, 20.035], [3.886, 4.638, 19.647], [1.806, 2.738, 23.679], [6.543, 9.801, 18.437], [8.652, 8.62, 15.873], [3.826, 1.073, 19.581], [8.055, 2.698, 19.702], [2.582, 1.078, 17.825], [2.932, 9.241, 16.774], [6.842, 5.998, 16.271], [4.212, 4.491, 21.669], [7.688, 0.999, 17.737], [9.462, 4.497, 21.668], [2.958, 7.99, 23.254], [5.286, 9.779, 20.033], [0.17, 9.657, 19.904], [9.466, 7.989, 21.669], [5.106, 7.886, 18.07], [2.954, 0.989, 23.251], [6.733, 0.992, 21.866], [4.293, 4.583, 16.136], [0.372, 9.739, 22.149], [5.623, 6.241, 22.153], [3.888, 7.901, 19.657], [9.28, 7.844, 19.557], [9.459, 0.996, 21.666], [1.487, 4.491, 21.864], [9.498, 9.743, 23.617], [9.496, 2.744, 23.619], [0.111, 8.332, 17.579], [9.5, 6.241, 23.625], [0.142, 2.783, 19.976], [9.904, 10.311, 14.371], [1.348, 9.885, 18.152], [9.333, 4.567, 19.449], [6.737, 4.492, 21.863], [4.427, 8.701, 14.462], [8.132, 9.902, 19.796], [7.751, 1.697, 12.945], [4.208, 0.99, 21.669], [7.059, 6.24, 23.682], [4.249, 9.742, 23.627], [2.8, 9.664, 19.562], [6.547, 2.7, 18.308], [8.204, 0.991, 23.251], [7.989, 3.745, 15.098], [4.249, 6.238, 23.622], [8.208, 7.99, 23.253], [1.492, 7.99, 21.863], [2.955, 4.488, 23.253], [7.056, 2.743, 23.68], [6.739, 7.989, 21.865], [5.619, 2.742, 22.153], [7.058, 9.74, 23.679], [9.21, 1.039, 19.505], [2.81, 6.267, 19.407], [5.62, 9.74, 22.154], [5.158, 1.06, 18.118], [10.307, 4.035, 17.708], [0.369, 2.741, 22.15], [9.087, 6.423, 17.739], [8.206, 4.491, 23.252], [1.483, 0.99, 21.862], [1.286, 2.788, 18.114], [0.371, 6.242, 22.153], [5.326, 2.747, 19.986], [6.708, 6.278, 18.358], [4.214, 7.996, 21.672], [4.246, 2.74, 23.621], [4.317, 8.196, 16.261], [5.131, 4.603, 18.037], [5.323, 6.25, 20.051], [10.148, 1.287, 11.938], [7.797, 0.027, 15.235], [1.701, 3.054, 12.277], [0.468, 0.164, 13.033], [7.7, 4.365, 17.953], [5.535, 9.532, 13.338], [8.677, 6.279, 12.329], [0.096, 1.015, 17.953], [8.384, 5.024, 16.179], [2.77, 2.927, 19.584], [5.74, 0.623, 14.272], [4.293, 0.83, 16.065], [6.184, 2.937, 13.819], [2.68, 3.691, 16.807], [9.149, 7.869, 13.629], [4.935, 4.96, 14.118], [5.441, 2.795, 16.056], [5.874, 9.717, 16.451], [7.565, 8.105, 18.357]]}, "structure_after_r2SCAN": {"cell_angstrom": [10.5, 10.5, 29.0], "elements": "O Si O Si O O O Si Si Si Si O O O O O O O Si O O O O O O O O Si Si O O O Si Si Si Si O O O O O Si O Si Si O O Si O O O Si Si Si O O Si O O O O O O O O O O Si Si O O Si O O O O Hf O Hf O Hf O O O O O O O Hf O O O O Hf O Hf Hf Hf Hf Hf O O O O O O O O Hf Hf O O O O O O O O Hf Hf O O Hf O Hf O O Hf O Hf O Hf O O Hf O Hf O Hf Hf O Hf O O Ti O O O Sm O Ti O Ti O O Ti O O Sm Sm O Sm O O O O", "tags": "1110001101110111100011001101110100101100111100011110000000010000010000011221121111111212211212212211222212111121112221121222222221121121221211221111111111111111111111", "positions_angstrom": [[9.035, 3.539, 11.508], [4.647, 5.51, 12.444], [6.246, 2.881, 9.548], [8.991, 2.382, 6.421], [5.299, 9.043, 7.32], [9.316, 6.219, 5.335], [3.096, 5.293, 12.128], [8.892, 1.93, 11.661], [4.609, 7.704, 7.903], [1.825, 4.54, 11.519], [5.867, 4.387, 10.022], [9.855, 6.466, 15.087], [9.418, 9.768, 7.682], [3.709, 6.661, 15.807], [7.014, 5.436, 9.71], [4.926, 7.02, 11.946], [4.469, 5.038, 9.515], [3.86, 3.095, 8.208], [1.38, 1.75, 6.78], [6.755, 5.609, 5.327], [4.704, 9.534, 11.419], [4.676, 7.751, 9.477], [10.026, 8.776, 5.334], [5.055, 3.831, 6.068], [7.859, 6.377, 19.544], [8.248, 1.361, 10.273], [8.08, 2.36, 7.774], [4.176, 8.086, 10.959], [9.469, 5.092, 11.422], [0.547, 8.942, 12.295], [10.437, 7.407, 7.532], [2.389, 0.783, 13.28], [5.292, 5.45, 6.001], [2.692, 6.386, 6.352], [2.658, 0.878, 9.524], [8.342, 5.941, 8.96], [2.54, 7.907, 10.914], [9.59, 5.481, 9.834], [0.071, 2.704, 6.693], [8.96, 0.892, 5.716], [2.011, 4.342, 9.901], [2.929, 2.07, 12.395], [0.504, 5.37, 11.902], [1.232, 8.85, 10.797], [9.948, 10.167, 6.184], [8.339, 5.241, 7.52], [8.464, 3.611, 5.502], [7.3, 1.719, 9.033], [4.074, 2.646, 13.33], [1.718, 10.274, 10.247], [5.64, 4.414, 11.65], [4.161, 2.634, 6.686], [5.199, 0.071, 7.835], [8.218, 5.172, 5.901], [0.951, 0.298, 6.181], [2.693, 2.35, 6.014], [10.4, 7.28, 5.902], [2.547, 5.174, 7.445], [3.906, 0.121, 8.813], [10.464, 8.433, 9.885], [8.208, 7.57, 8.801], [5.4, 6.366, 7.368], [3.919, 6.022, 5.317], [6.625, 0.3, 8.542], [1.715, 1.569, 8.343], [3.229, 1.747, 10.791], [4.995, 1.237, 6.709], [9.597, 8.398, 8.532], [3.162, 4.442, 8.772], [3.12, 7.67, 7.246], [1.366, 6.71, 5.5], [9.588, 7.584, 16.269], [7.295, 9.144, 13.218], [1.701, 9.94, 23.26], [1.702, 6.442, 23.265], [-0.078, 6.43, 19.646], [3.794, 4.841, 19.243], [1.7, 2.94, 23.261], [6.406, 9.952, 18.016], [8.724, 8.664, 15.44], [3.715, 1.267, 19.153], [7.936, 2.825, 19.295], [2.435, 1.259, 17.431], [2.798, 9.403, 16.376], [7.032, 6.103, 15.862], [4.106, 4.692, 21.251], [7.581, 1.134, 17.318], [9.356, 4.698, 21.25], [2.852, 8.191, 22.836], [5.174, 9.953, 19.623], [0.054, 9.892, 19.506], [9.36, 8.19, 21.251], [5.024, 8.077, 17.665], [2.849, 1.191, 22.833], [6.627, 1.193, 21.448], [4.145, 4.72, 15.772], [0.266, 9.94, 21.731], [5.517, 6.442, 21.735], [3.788, 8.083, 19.25], [9.154, 8.038, 19.157], [9.353, 1.197, 21.248], [1.381, 4.692, 21.446], [9.393, 9.944, 23.199], [9.391, 2.945, 23.201], [0.067, 8.475, 17.241], [9.394, 6.442, 23.207], [0.04, 2.998, 19.542], [10.16, 10.632, 14.422], [1.235, 10.074, 17.762], [9.217, 4.775, 19.077], [6.631, 4.694, 21.445], [4.319, 8.9, 14.093], [7.994, 10.054, 19.388], [8.002, 1.624, 12.947], [4.103, 1.192, 21.251], [6.954, 6.442, 23.264], [4.144, 9.943, 23.209], [2.694, 9.844, 19.149], [6.434, 2.86, 17.877], [8.098, 1.193, 22.833], [8.151, 3.638, 14.992], [4.144, 6.44, 23.204], [8.103, 8.191, 22.835], [1.386, 8.192, 21.445], [2.849, 4.69, 22.835], [6.95, 2.944, 23.262], [6.634, 8.191, 21.447], [5.513, 2.943, 21.735], [6.952, 9.941, 23.261], [9.084, 1.192, 19.101], [2.716, 6.459, 18.965], [5.514, 9.941, 21.736], [5.034, 1.21, 17.699], [10.121, 4.199, 17.249], [0.264, 2.942, 21.732], [9.083, 6.561, 17.437], [8.101, 4.693, 22.834], [1.378, 1.191, 21.444], [1.14, 2.947, 17.682], [0.266, 6.443, 21.735], [5.206, 2.951, 19.551], [6.635, 6.473, 17.902], [4.108, 8.198, 21.254], [4.14, 2.942, 23.203], [4.205, 8.39, 15.877], [5.008, 4.837, 17.609], [5.221, 6.449, 19.638], [10.325, 1.2, 11.781], [7.881, 0.251, 14.985], [1.694, 3.126, 12.272], [0.637, 0.203, 13.032], [7.585, 4.562, 17.674], [5.574, 9.671, 13.068], [8.487, 6.027, 12.244], [-0.05, 1.193, 17.53], [8.536, 5.042, 15.955], [2.663, 3.146, 19.106], [5.769, 0.796, 13.86], [4.084, 1.065, 15.512], [6.371, 3.126, 13.632], [2.529, 3.762, 16.306], [9.11, 7.812, 13.313], [5.041, 5.147, 13.943], [5.454, 2.996, 15.789], [5.769, 9.851, 16.02], [7.516, 8.296, 17.837]]}, "notes_on_the_results": {"known_limit": "Where our DFT code holds a lanthanide's 4f shell in the core, it uses pslibrary's PAW files with an added f projector. That projector was set by agreement with VASP, so a repeat in VASP isn't wholly independent. "}, "run_times": ["melt and quench of 2 cells with the learned potential PET-MAD, 64 runs (166 atoms): 2,433 to 7,972 s each on 4 vCPUs (AMD EPYC, Intel Xeon).", "r²SCAN relaxation in our DFT code, 128 runs (166 atoms): 126 to 1,040 s each on 16 vCPUs (AMD EPYC, Intel Xeon).", "HSE06 single point in our DFT code, 4 runs (166 atoms): 474 to 921 s each on 16 vCPUs (AMD EPYC)."]}